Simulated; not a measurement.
{"series": "A vacancy of O in the middle of the oxide, for amorphous SiO₂ between electrodes, by the electrode", "what_changes": "the electrode", "about": "These values are gathered from the members' own records, and the series may have further members that aren't given here. A pair of members is compared in the methods that have both. The methods disagree on it if two put it in opposite orders, each by more than any stated margin, and it's otherwise too close to tell if one is within that margin. Signs are counted likewise. A percentage is null where the mean size is within the margin. Agreement between methods doesn't show that they're right.", "quantities": [{"quantity": "the formation energy at the electrode's Fermi level, with atoms from their elements, in eV", "methods_and_checks": ["Plane-wave PAW DFT, with waves that fade out about a cutoff of 510 eV and end at 561, a shifted 2×2×1 k-mesh and 0.2 eV of Gaussian smearing, extrapolated to none. The meta-GGA r²SCAN relaxed all the atoms, and so did the screened hybrid HSE06 for a defect that was put over 3.5 Å into the oxide. The other values, with the meta-GGA LAK's and the GGA PBEsol's, are single points on r²SCAN's structures. Each functional's last run had a search for lower electronic states, and a free spin unless a note says otherwise. A hybrid gives the oxide the widest gap of these, and is the least suited to the metal. Against 10 measured barriers for electrons, in stacks with stoichiometric interfaces, HSE06 was 1.34 eV off on average (42% of their size), mostly too low. That failed our check, as it did no better between like cases than predicting no change. Against 8 measured barriers for electrons, in stacks with oxidised interfaces, HSE06 was 0.80 eV off on average (25% of their size), mostly too low. That failed our check, as it did no better between like cases than predicting no change. A defect's shift of the barrier had the measured sign in 9 of 9 cases in HSE06, as a median over sites, though 7 of those medians were under 0.1 eV. No formation energy or size of a shift was checked. The members also differ in their sites' own bonding. Each stack has its own density, of 6 to 11 × 10¹³ defects per cm², and no energy is corrected to a lone defect."], "members": [{"member": "Mo(110) with 1.8 more O per nm², 9.2 Å from the electrode's outer plane at interface 1, in the amorphous SiO₂, where O103 had two Si", "note": "Its charge state is 0 in HSE06, LAK and r²SCAN. In r²SCAN the bonding also changed over 5 Å from the defect (Mo7–O154 and Mo11–O122), which is particular to this model, and the bands' shifts include that dipole. ", "HSE06": 6.29, "LAK": 6.17, "r²SCAN": 6.35}, {"member": "Pt(111), 10.5 Å from the electrode's outer plane at interface 2, in the amorphous SiO₂, where O84 had two Si", "note": "Its charge state is 0 in HSE06, LAK and r²SCAN. With a free spin HSE06 makes a false magnet of this electrode (0.54 μB on its average atom), so its values here have no spin. With a free spin LAK makes a false magnet of this electrode (0.50 μB on its average atom), so its values here have no spin. ", "HSE06": 5.7, "LAK": 5.69, "r²SCAN": 5.8}, {"member": "Ru(0001) with 1.1 more O per nm², 10.3 Å from the electrode's outer plane at interface 2, in the amorphous SiO₂, where O147 had two Si", "note": "Its charge state is 0 in HSE06, LAK and r²SCAN. With a free spin HSE06 makes a false magnet of this electrode (0.32 μB on its average atom), so its values here have no spin.", "HSE06": 5.63, "LAK": 5.67, "r²SCAN": 5.77}, {"member": "TaN(001) with 4.0 more O per nm², 9.9 Å from the electrode's outer plane at interface 2, in the amorphous SiO₂, where O187 had two Si", "note": "Its charge state is 0 in HSE06, LAK and r²SCAN. In the scavenging energy for a vacancy of N, the O ended 1.8 Å from that site, in a void beside it. ", "HSE06": 5.52, "LAK": 5.74, "r²SCAN": 5.72}, {"member": "TiN(001) with 1.7 more O per nm², 10.1 Å from the electrode's outer plane at interface 1, in the amorphous SiO₂, where O206 had two Si", "note": "Its charge state is 0 in HSE06, LAK and r²SCAN.", "HSE06": 6.0, "LAK": 6.05, "r²SCAN": 6.15}, {"member": "W(110) with 1.8 more O per nm², 9.8 Å from the electrode's outer plane at interface 2, in the amorphous SiO₂, where O136 had two Si", "note": "Its charge state is 0 in HSE06, LAK and r²SCAN. ", "HSE06": 5.09, "LAK": 5.32, "r²SCAN": 5.33}], "agreement": {"margin": 0.05, "all methods": {"on_each_member's_sign": {"agree": 6, "disagree": 0}, "on_each_pair's_order": {"agree": 12, "disagree": 1, "too_close_to_tell": 2}}, "LAK against HSE06": {"on_each_member's_sign": {"agree": 6, "disagree": 0}, "on_each_pair's_order": {"agree": 12, "disagree": 1, "too_close_to_tell": 2}, "mean_difference": 0.0683, "mean_absolute_difference_as_percent_of_the_mean_size": 2.0, "mean_absolute_difference_in_changes_between_members_as_percent_of_their_mean_size": 32.6}, "r²SCAN against HSE06": {"on_each_member's_sign": {"agree": 6, "disagree": 0}, "on_each_pair's_order": {"agree": 13, "disagree": 0, "too_close_to_tell": 2}, "mean_difference": 0.148, "mean_absolute_difference_as_percent_of_the_mean_size": 2.6, "mean_absolute_difference_in_changes_between_members_as_percent_of_their_mean_size": 16.1}}}, {"quantity": "the energy of moving that O atom to a place between the electrode's inner atoms, in eV", "methods_and_checks": ["Plane-wave PAW DFT, with waves that fade out about a cutoff of 510 eV and end at 561, a shifted 2×2×1 k-mesh and 0.2 eV of Gaussian smearing, extrapolated to none. The meta-GGA r²SCAN relaxed all the atoms, and so did the screened hybrid HSE06 for a defect that was put over 3.5 Å into the oxide. The other values, with the meta-GGA LAK's and the GGA PBEsol's, are single points on r²SCAN's structures. Each functional's last run had a search for lower electronic states, and a free spin unless a note says otherwise. A hybrid gives the oxide the widest gap of these, and is the least suited to the metal. Against 10 measured barriers for electrons, in stacks with stoichiometric interfaces, HSE06 was 1.34 eV off on average (42% of their size), mostly too low. That failed our check, as it did no better between like cases than predicting no change. Against 8 measured barriers for electrons, in stacks with oxidised interfaces, HSE06 was 0.80 eV off on average (25% of their size), mostly too low. That failed our check, as it did no better between like cases than predicting no change. A defect's shift of the barrier had the measured sign in 9 of 9 cases in HSE06, as a median over sites, though 7 of those medians were under 0.1 eV. No formation energy or size of a shift was checked. The members also differ in their sites' own bonding. Each stack has its own density, of 6 to 11 × 10¹³ defects per cm², and no energy is corrected to a lone defect."], "members": [{"member": "Mo(110) with 1.8 more O per nm², 9.2 Å from the electrode's outer plane at interface 1, in the amorphous SiO₂, where O103 had two Si", "note": "Its charge state is 0 in HSE06, LAK and r²SCAN. In r²SCAN the bonding also changed over 5 Å from the defect (Mo7–O154 and Mo11–O122), which is particular to this model, and the bands' shifts include that dipole. ", "HSE06": 5.68, "LAK": 5.15, "r²SCAN": 5.39}, {"member": "Pt(111), 10.5 Å from the electrode's outer plane at interface 2, in the amorphous SiO₂, where O84 had two Si", "note": "Its charge state is 0 in HSE06, LAK and r²SCAN. With a free spin HSE06 makes a false magnet of this electrode (0.54 μB on its average atom), so its values here have no spin. With a free spin LAK makes a false magnet of this electrode (0.50 μB on its average atom), so its values here have no spin. ", "HSE06": 6.37, "LAK": 6.24, "r²SCAN": 6.55}, {"member": "Ru(0001) with 1.1 more O per nm², 10.3 Å from the electrode's outer plane at interface 2, in the amorphous SiO₂, where O147 had two Si", "note": "Its charge state is 0 in HSE06, LAK and r²SCAN. With a free spin HSE06 makes a false magnet of this electrode (0.32 μB on its average atom), so its values here have no spin.", "HSE06": 6.79, "LAK": 6.53, "r²SCAN": 6.71}, {"member": "TaN(001) with 4.0 more O per nm², 9.9 Å from the electrode's outer plane at interface 2, in the amorphous SiO₂, where O187 had two Si", "note": "Its charge state is 0 in HSE06, LAK and r²SCAN. In the scavenging energy for a vacancy of N, the O ended 1.8 Å from that site, in a void beside it. ", "HSE06": 4.82, "LAK": 3.58, "r²SCAN": 4.3}, {"member": "W(110) with 1.8 more O per nm², 9.8 Å from the electrode's outer plane at interface 2, in the amorphous SiO₂, where O136 had two Si", "note": "Its charge state is 0 in HSE06, LAK and r²SCAN. ", "HSE06": 5.95, "LAK": 6.03, "r²SCAN": 5.74}], "agreement": {"margin": 0.05, "all methods": {"on_each_member's_sign": {"agree": 5, "disagree": 0}, "on_each_pair's_order": {"agree": 10, "disagree": 0}}, "LAK against HSE06": {"on_each_member's_sign": {"agree": 5, "disagree": 0}, "on_each_pair's_order": {"agree": 10, "disagree": 0}, "mean_difference": -0.416, "mean_absolute_difference_as_percent_of_the_mean_size": 7.6, "mean_absolute_difference_in_changes_between_members_as_percent_of_their_mean_size": 65.7}, "r²SCAN against HSE06": {"on_each_member's_sign": {"agree": 5, "disagree": 0}, "on_each_pair's_order": {"agree": 10, "disagree": 0}, "mean_difference": -0.184, "mean_absolute_difference_as_percent_of_the_mean_size": 4.3, "mean_absolute_difference_in_changes_between_members_as_percent_of_their_mean_size": 34.8}}}]}